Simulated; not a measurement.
{"formula": "Cd2SnGeP4", "space_group": "I-4", "property": "point defect", "of": {"defect": "C on P's site"}, "method": {"name": "HSE06 supercell at one k-point, with the atoms held where r²SCAN left them after a search in PBEsol, and corrected for its size", "program": "VASP 6.6.1, with our DFT code for the band gap and the permittivities, and pydefect 0.10.1 for the correction", "known_error": "Only two deep acceptors' levels were checked, which were 0.06 and 0.13 eV deeper than measured."}, "notes": ["Only the nearest neighbours are listed, so longer bonds may be left out."], "caution": "Some of these results are doubtful; see the notes after them.", "values": {"host_band_gap_eV": 1.4, "stable_charges": [0, -1], "transition_levels": [{"charges": "0/-1", "above_valence_band_eV": null, "below_conduction_band_eV": null}]}, "structure": {"cell": {"a": 5.845, "c": 11.227}, "sites": [["Cd", "2a", 0, 0, 0], ["Cd", "2c", 0, 0.5, 0.25], ["Sn", "2b", 0, 0, 0.5], ["Ge", "2d", 0, 0.5, 0.75], ["P", "8g", 0.2293, 0.2649, 0.6309]], "relaxed_in": "r²SCAN", "starting_structure": "a calculated one from the Open Quantum Materials Database"}, "ground_state": {"method": "r²SCAN", "program": "our DFT code", "energy_above_hull_meV_per_atom": 4, "magnetic_order": "none"}, "notes_on_the_results": {"notes": ["Charges from +3 to −1 were calculated, in a supercell of 48 atoms whose images lie 10.8 Å apart. There, at one mean-value k-point, away from Γ, VASP relaxed 16 defect structures with PBEsol, and then, with r²SCAN, the best at each charge that the defect held. A relaxation stops, often at its first step in the second functional, once it is predicted to gain under 4 meV more in the first or 8 meV in the second, and that gain is counted. One that runs out of steps may have up to 50 meV left. The size correction (after Kumagai and Oba) uses a static permittivity of 13.4.", "VASP then ran HSE06 on two of the defect's structures and on the perfect cell, with the atoms held. Those are the states that were stable in r²SCAN or might become so, and the hybrid hasn't tested any other charge. The valence-band top is the perfect cell's highest level, moved by r²SCAN's step from its k-point to the true top, and the gap of 1.4 eV is HSE06's by our DFT code. These values leave out spin–orbit coupling, which hardly changes the ground state's gap.", "A carrier is widely spread in the hybrid. In so small a cell its exchange with itself and the size correction then make its level too deep, so that isn't settled. In our tests such acceptors came out 0.15 to 0.35 eV deeper than measured.", "As the Fermi level rises through the gap, the defect's charge goes from 0 to −1. (0/−1) isn't settled, and came out 0.03 eV above the valence-band top and 1.37 eV below the conduction-band bottom. No positive state was found to be stable in the gap.", "Counting from the valence-band top, the study from r²SCAN's energies, in the same gap, has (0/−1) shallow, about 0.029 eV from the valence-band top by a hydrogen-like model.", "At a charge of −1, it has 1 Ge at 1.96 Å, 1 Sn at 2.17 Å and 2 Cd at 2.27 to 2.30 Å, where P had 1 Ge at 2.34 Å, 1 Sn at 2.52 Å and 2 Cd at 2.56 to 2.59 Å. At a charge of 0, with one unpaired electron, it has 1 Ge at 1.96 Å, 1 Sn at 2.17 Å and 2 Cd at 2.26 to 2.31 Å, where P had 1 Ge at 2.34 Å, 1 Sn at 2.52 Å and 2 Cd at 2.56 to 2.59 Å.", "At a charge of 0 a carrier has a wide orbital, which in so small a cell gains up to 0.11 eV too much by exchange with itself, so it may be bound that much less.", "The remaining notes are on the crystal's structure and ground state.", "At its size, the gap in r²SCAN is typically 20 to 40% too narrow, by our tests, and can be under half the real one."]}, "run_times": {"this_property": ["Our DFT code, r²SCAN single point (8 atoms, 4×4×4 k-mesh): 6 s on 4 vCPUs (Intel Xeon 6975P-C).", "Our DFT code, HSE06 single point with band energies (8 atoms, 75 k-points, bands at 3 k-points): 63 s on 16 vCPUs (AMD EPYC).", "Our DFT code, r²SCAN single point with band energies (8 atoms, 5×5×5 k-mesh, bands at 4 k-points): 11 s on 4 vCPUs (AMD EPYC).", "Our DFT code, r²SCAN DFPT Γ-point phonons, permittivity and Born charges with their ground state (8 atoms, 128 k-points, further k-points of its own for the field's response): 97 s on 16 vCPUs (AMD EPYC).", "pydefect, finite-size charge corrections, 19 runs: 2 s each on 4 vCPUs (Intel Xeon), summing to 38 s.", "Its runs, timed or not, include those on the perfect crystal, and the semilocal search for the defect's structures."]}}